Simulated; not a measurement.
{"material": "amorphous Hf₀.₈Y₀.₂O₁.₁₆N₀.₅ on monolayer WSe₂", "family": "amorphous insulators on monolayer channels", "design": {"channel": "WSe2", "host": "Hf", "guest": "Y", "share": 0.2, "nitrogen": 0.3}, "what": "one cell of amorphous Hf₀.₈Y₀.₂O₁.₁₆N₀.₅", "formula": "Hf32Y8N20O46", "method": "Quenched from the melt with the learned potential PET-MAD, which also gave the vibrations, and relaxed with its cell in r²SCAN (our DFT code). The gap with vibrations is from one snapshot, so its difference from the gap at rest is noisy. A gap is at Γ. It passes over one filled level for every 20 anions, and up to as many empty ones that are spread over fewer than ten atoms. The optical permittivity is from r²SCAN in VASP.", "check_against_measurements": {"summary": "This method failed its check, against 20 barriers for holes by photoemission on MoS₂ and WS₂ of one or more layers. A change of insulator was 1.31 eV off (root mean square), where 0.5 was allowed and predicting no change gives 1.28. The values were 1.0 eV off, and the worst, one each of TiO₂ and ZnO, 2.5 eV. Three changes of channel on silica were 0.95 eV off, against 0.57. Six conduction edges by internal photoemission were from 0.4 eV too low to 1.4 eV too high. These figures are from before hydrogen was tethered to the anions in the melt. The channel's gap, which the barrier for electrons subtracts, is unchecked, as are the density, the permittivity and the bonds.", "properties": {}}, "caveats": ["By our own rule, a cell is partly crystallised if its cations' strongest Bragg peak is over half a perfect crystal's. Glassy ones have 0.15 to 0.4 of it, and some lie between.", "The hybrid's gaps of these glasses can miss those of real films by about 2 eV either way. Silica's is 9.9 eV against a measured 8.9 (Afanas'ev and Stesmans, 2000)."], "quench_ps": 13.8, "partly_crystallised": false, "density_g_cm3": 8.565, "optical_permittivity_zz": 4.9, "gap_ev": {"r2scan": 3.415, "hse06": 4.245, "dielectric_dependent_pbe0": 4.616, "dielectric_dependent_pbe0_with_vibrations": 3.973}, "cations": {"Hf": {"anions_around": 5.844, "median_bond_angstrom": 2.107}, "Y": {"anions_around": 6.875, "median_bond_angstrom": 2.385}}, "largest_force_left_ev_angstrom": 0.02, "structure_from_learned_potential": {"lattice_angstrom": [[11.311, 0.0, 0.0], [0.0, 11.311, 0.0], [0.0, 0.0, 11.311]], "sites_fractional": [["O", 0.4722, 0.9764, 0.8333], ["Hf", 0.4063, 0.7412, 0.0929], ["Hf", 0.0478, 0.0354, 0.5031], ["Y", 0.4154, 0.7754, 0.8012], ["Hf", 0.3696, 0.4956, 0.8111], ["Hf", 0.1058, 0.5167, 0.7087], ["O", 0.7426, 0.5045, 0.6081], ["O", 0.9957, 0.4808, 0.5606], ["O", 0.9466, 0.1788, 0.5296], ["N", 0.3963, 0.3297, 0.126], ["O", 0.6231, 0.2011, 0.8305], ["O", 0.5605, 0.6072, 0.495], ["Y", 0.1463, 0.6595, 0.9607], ["Hf", 0.2243, 0.3702, 0.0601], ["N", 0.1295, 0.7973, 0.1533], ["Hf", 0.9091, 0.3359, 0.602], ["Hf", 0.2374, 0.8236, 0.3], ["Hf", 0.1654, 0.5669, 0.286], ["Hf", 0.2161, 0.9341, 0.0559], ["Hf", 0.9322, 0.3522, 0.9299], ["O", 0.6556, 0.9857, 0.4774], ["O", 0.1893, 0.0959, 0.616], ["O", 0.6781, 0.3145, 0.1305], ["N", 0.0461, 0.0256, 0.0998], ["N", 0.7224, 0.9602, 0.8001], ["Hf", 0.646, 0.442, 0.4605], ["Hf", 0.7941, 0.1377, 0.8019], ["N", 0.3594, 0.9073, 0.1605], ["O", 0.7878, 0.7031, 0.7849], ["Y", 0.9484, 0.6366, 0.4553], ["N", 0.5475, 0.7834, 0.9773], ["O", 0.8878, 0.9927, 0.4124], ["Y", 0.648, 0.3811, 0.7542], ["O", 0.2762, 0.8677, 0.6988], ["O", 0.7526, 0.6785, 0.0515], ["Hf", 0.1768, 0.778, 0.5766], ["N", 0.5606, 0.8162, 0.6291], ["Hf", 0.7665, 0.8562, 0.4078], ["Hf", 0.0452, 0.1062, 0.9386], ["N", 0.2859, 0.4547, 0.6477], ["O", 0.535, 0.6102, 0.7693], ["O", 0.5725, 0.0847, 0.0592], ["N", 0.1296, 0.7005, 0.4025], ["Hf", 0.8631, 0.6148, 0.9219], ["Hf", 0.2433, 0.2764, 0.6528], ["O", 0.5232, 0.4047, 0.5985], ["N", 0.853, 0.1855, 0.9704], ["O", 0.1249, 0.0989, 0.3532], ["N", 0.8441, 0.3157, 0.764], ["Hf", 0.3161, 0.0344, 0.7561], ["O", 0.4013, 0.1318, 0.3218], ["O", 0.9941, 0.5032, 0.3036], ["O", 0.9702, 0.7683, 0.9384], ["N", 0.2115, 0.0426, 0.9078], ["O", 0.7249, 0.5036, 0.89], ["O", 0.9555, 0.045, 0.7939], ["O", 0.3448, 0.2185, 0.7854], ["Hf", 0.3922, 0.5041, 0.5095], ["O", 0.8843, 0.4634, 0.0631], ["Hf", 0.7035, 0.6722, 0.2247], ["Hf", 0.4918, 0.7765, 0.4688], ["O", 0.1757, 0.3084, 0.23], ["O", 0.3443, 0.6837, 0.5293], ["O", 0.2409, 0.6343, 0.7846], ["Hf", 0.8602, 0.4098, 0.228], ["N", 0.8894, 0.2296, 0.2398], ["O", 0.6835, 0.1071, 0.2886], ["O", 0.1957, 0.9203, 0.459], ["O", 0.3296, 0.6765, 0.2531], ["O", 0.1747, 0.5326, 0.1069], ["O", 0.726, 0.1339, 0.6207], ["Hf", 0.3237, 0.0636, 0.4729], ["Hf", 0.5484, 0.4156, 0.1892], ["Hf", 0.7739, 0.1324, 0.4439], ["Y", 0.9065, 0.861, 0.7555], ["O", 0.5453, 0.5875, 0.1324], ["N", 0.4926, 0.3975, 0.3597], ["O", 0.2948, 0.252, 0.4842], ["O", 0.7652, 0.961, 0.0793], ["N", 0.719, 0.5052, 0.2984], ["N", 0.4341, 0.0629, 0.6066], ["O", 0.0495, 0.6761, 0.6444], ["O", 0.3991, 0.9082, 0.3946], ["N", 0.8532, 0.7529, 0.2874], ["Hf", 0.339, 0.2986, 0.3132], ["Hf", 0.6734, 0.6696, 0.6525], ["Hf", 0.7555, 0.1495, 0.1237], ["Y", 0.5223, 0.9952, 0.2561], ["N", 0.0087, 0.5231, 0.8636], ["O", 0.2875, 0.7987, 0.961], ["O", 0.3974, 0.6065, 0.9581], ["O", 0.0246, 0.8913, 0.6031], ["N", 0.0787, 0.2706, 0.0099], ["O", 0.0802, 0.3253, 0.6953], ["Hf", 0.6294, 0.9437, 0.9536], ["Hf", 0.0552, 0.1738, 0.2096], ["N", 0.6089, 0.7976, 0.3191], ["O", 0.2437, 0.416, 0.8922], ["Hf", 0.5958, 0.9999, 0.6536], ["Y", 0.934, 0.8513, 0.1243], ["Hf", 0.5884, 0.6021, 0.9539], ["Y", 0.475, 0.2195, 0.9452], ["O", 0.8017, 0.7513, 0.5448], ["O", 0.2682, 0.4658, 0.3832], ["O", 0.7733, 0.3162, 0.466], ["O", 0.5076, 0.4098, 0.8933]]}, "structure_after_r2scan": {"lattice_angstrom": [[11.259, -0.065, -0.128], [-0.065, 11.724, -0.152], [-0.128, -0.152, 10.93]], "sites_fractional": [["O", 0.4709, 0.9698, 0.8257], ["Hf", 0.4212, 0.7556, 0.1009], ["Hf", 0.0422, 0.0267, 0.5106], ["Y", 0.4035, 0.7738, 0.7926], ["Hf", 0.3769, 0.5007, 0.8233], ["Hf", 0.1158, 0.5173, 0.709], ["O", 0.768, 0.5409, 0.5752], ["O", 0.0194, 0.4701, 0.5499], ["O", 0.9447, 0.1715, 0.5378], ["N", 0.3946, 0.3296, 0.1251], ["O", 0.6279, 0.1998, 0.8395], ["O", 0.5593, 0.6073, 0.485], ["Y", 0.1526, 0.6561, 0.9732], ["Hf", 0.2234, 0.3742, 0.0683], ["N", 0.1272, 0.7965, 0.1471], ["Hf", 0.9246, 0.3315, 0.5952], ["Hf", 0.225, 0.8031, 0.304], ["Hf", 0.1395, 0.5299, 0.3102], ["Hf", 0.2194, 0.9313, 0.0567], ["Hf", 0.9504, 0.3497, 0.9149], ["O", 0.6471, 0.9935, 0.4565], ["O", 0.1837, 0.0949, 0.6197], ["O", 0.68, 0.3151, 0.1256], ["N", 0.0469, 0.0255, 0.1035], ["N", 0.7188, 0.9656, 0.7886], ["Hf", 0.6558, 0.4454, 0.4578], ["Hf", 0.796, 0.1347, 0.7907], ["N", 0.3667, 0.9133, 0.1585], ["O", 0.764, 0.7058, 0.7997], ["Y", 0.9264, 0.6266, 0.4729], ["N", 0.5586, 0.7941, 0.9795], ["O", 0.8796, 0.9924, 0.412], ["Y", 0.6499, 0.3691, 0.7626], ["O", 0.2694, 0.8707, 0.6957], ["O", 0.7682, 0.6801, 0.0565], ["Hf", 0.1663, 0.7707, 0.5808], ["N", 0.5597, 0.8177, 0.6061], ["Hf", 0.7613, 0.8578, 0.4167], ["Hf", 0.0478, 0.1018, 0.9388], ["N", 0.2957, 0.4461, 0.6573], ["O", 0.5271, 0.618, 0.7624], ["O", 0.5742, 0.0857, 0.0585], ["N", 0.1266, 0.6823, 0.4019], ["Hf", 0.8665, 0.6087, 0.9174], ["Hf", 0.2468, 0.274, 0.6588], ["O", 0.5422, 0.4182, 0.6037], ["N", 0.8618, 0.1908, 0.9633], ["O", 0.1242, 0.1011, 0.3649], ["N", 0.8449, 0.3143, 0.7536], ["Hf", 0.3131, 0.0323, 0.7547], ["O", 0.3954, 0.1316, 0.3172], ["O", 0.9689, 0.4885, 0.3115], ["O", 0.9701, 0.7604, 0.9353], ["N", 0.2135, 0.0385, 0.9115], ["O", 0.7211, 0.5086, 0.8825], ["O", 0.9516, 0.0379, 0.7896], ["O", 0.3401, 0.2145, 0.7985], ["Hf", 0.3997, 0.5084, 0.5186], ["O", 0.8886, 0.4536, 0.0514], ["Hf", 0.7083, 0.6686, 0.227], ["Hf", 0.4768, 0.7657, 0.4412], ["O", 0.1733, 0.3163, 0.2424], ["O", 0.3416, 0.6779, 0.5409], ["O", 0.2399, 0.6411, 0.7768], ["Hf", 0.8451, 0.3957, 0.2135], ["N", 0.8916, 0.2253, 0.2408], ["O", 0.6787, 0.1259, 0.2824], ["O", 0.1808, 0.9113, 0.4516], ["O", 0.3643, 0.6988, 0.2734], ["O", 0.1742, 0.5332, 0.1317], ["O", 0.709, 0.1365, 0.6144], ["Hf", 0.3105, 0.0606, 0.4626], ["Hf", 0.5527, 0.422, 0.1819], ["Hf", 0.7718, 0.1352, 0.4396], ["Y", 0.8934, 0.8546, 0.7545], ["O", 0.5564, 0.5882, 0.1238], ["N", 0.4985, 0.3969, 0.357], ["O", 0.2929, 0.2471, 0.4864], ["O", 0.7713, 0.9688, 0.0734], ["N", 0.7152, 0.5014, 0.2885], ["N", 0.4248, 0.0669, 0.604], ["O", 0.0402, 0.6691, 0.6461], ["O", 0.3943, 0.9103, 0.4001], ["N", 0.8539, 0.7516, 0.3032], ["Hf", 0.3484, 0.2979, 0.3183], ["Hf", 0.6629, 0.6765, 0.6436], ["Hf", 0.759, 0.1469, 0.1137], ["Y", 0.5258, 0.0019, 0.2657], ["N", 0.0116, 0.5217, 0.8602], ["O", 0.2892, 0.796, 0.9631], ["O", 0.4073, 0.6217, 0.9588], ["O", 0.0227, 0.8837, 0.6063], ["N", 0.0901, 0.2643, 0.0094], ["O", 0.0855, 0.3261, 0.7111], ["Hf", 0.6247, 0.951, 0.9452], ["Hf", 0.0587, 0.1748, 0.215], ["N", 0.6075, 0.7974, 0.3068], ["O", 0.2369, 0.4493, 0.9079], ["Hf", 0.5851, 0.9972, 0.6404], ["Y", 0.9315, 0.8502, 0.1241], ["Hf", 0.6004, 0.6256, 0.9455], ["Y", 0.4753, 0.2201, 0.9538], ["O", 0.8041, 0.77, 0.5651], ["O", 0.2778, 0.4612, 0.3924], ["O", 0.7765, 0.3177, 0.4699], ["O", 0.5041, 0.404, 0.8947]]}, "run_times": ["r²SCAN and HSE06 on the channel in our DFT code, 2 runs (3 to 12 atoms): 24 to 45 s each on 16 vCPUs (AMD EPYC, Intel Xeon).", "melt, quench and vibrations of the glass with PET-MAD, 6 runs (106 atoms): 1,800 to 2,693 s each on 4 vCPUs (AMD EPYC).", "r²SCAN relaxation of the glass in our DFT code, 6 runs (106 atoms): 135 to 585 s each on 16 vCPUs (AMD EPYC).", "levels of the glass in our DFT code, once with HSE06 and twice with dielectric-dependent PBE0, 6 runs (106 atoms): 565 to 1,145 s each on 16 vCPUs (AMD EPYC).", "melt and quench of the film with PET-MAD, 16 runs (131 atoms): 1,920 to 2,799 s each on 4 vCPUs (AMD EPYC).", "relaxation of the sheet on the film with PET-MAD and D3, 16 runs (167 atoms): 515 to 703 s each on 4 vCPUs (AMD EPYC).", "r²SCAN+rVV10 relaxation of the stack in our DFT code, 16 runs (167 atoms): 125 to 230 s each on 16 vCPUs (AMD EPYC)."]}